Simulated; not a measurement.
{"film": "amorphous InGaZnO₄", "defect": "an oxygen vacancy", "method": "Plane-wave PAW DFT in VASP 6.6.1, with the potentials In_d, Ga_d_GW, Zn, O and H, at 450 eV, in a periodic amorphous cell of about 72 metal atoms, made self-consistent at the one k-point (¼, ¼, ¼). Each run begins with a rough one in PBEsol, which in a charged cell gives a BRMIX warning, as it starts from neutral atoms. Every run is a single point at a structure that r²SCAN relaxed in our DFT code, in a cell that a learned potential had quenched. A defect's structure is a minimum from a search about one site. It needn't be the lowest there, nor its charge the stable one. The cell has one defect for about 100 O, and a uniform background cancels any charge. Its O are matched to the perfect film's by the least movement, which also names any vacant site, and a distance from the defect is from the nearest of that site and its H. The O K edge is the absorption of X-rays by one O's 1s electron, in the dipole approximation, as the mean of three polarisations. The cell is made self-consistent, without spin, with a whole 1s electron or half of one taken from that O and from the cell, in the meta-GGA r²SCAN or LAK. With that density held, the empty levels are found at four special k-points. A line's energy is its level, plus the cost in total energy of the whole hole in the same functional, plus one constant for each method, which puts crystalline ZnO's highest peak at 537.6 eV, the median of seven published spectra, which span 1.1 eV. Lines are Gaussians, 1 eV wide at half height, and there are no vibrations or excitations of a second electron. Everything is for 528 to 548 eV. The edge is where the cross-section first reaches 0.25 Mb, the mean energy is weighted by it, and a peak is a maximum that stands out by 3% of the highest. An initial-state shift is the depth of r²SCAN's 1s level with no hole, less the mean in the perfect cell. For that, the levels of the half of the atoms that lie furthest from the defect are aligned with the perfect cell's. The O is the hydroxyl's, or at a vacancy the one within 4 Å whose level the vacancy changes most, up or down. It's compared with the O at the same site of the perfect film. A film's spectrum would be the mean over all its O. In, Ga and Zn count as bonded to O within 2.65, 2.35 and 2.5 Å, and to H within 2.45, 2.2 and 2.25, and H to O within 1.3.", "film's_making": "The film is modelled by 8 cubic, periodic and stoichiometric cells of 168 atoms, with no surface and no hydrogen of their own. A learned potential cooled each from a melt, at 10 K/ps from 1,900 to 700 K, at no pressure. r²SCAN relaxed the cells to zero pressure, though a cube keeps a shear stress of about 1 GPa, and aged them: it put a vacancy (neutral, and +2) or a proton at each O, or a hydride beside each metal atom, relaxed, undid that and relaxed again, and kept any form that was over 0.04 eV lower with no O–O or metal–metal bond. A wider search can still find lower ones. A sputtered or ALD film isn't made so, and its structure may differ.", "known_errors": "At three sites in r²SCAN with a whole hole, a 3×3×3 mesh in place of the four k-points changed the cross-section by 1% on average, and moved the edge and peaks by at most 0.1 eV, though a faint peak can come or go. No larger cell was tried, and no second code has repeated a spectrum.", "lab_check": "Six measured peaks of crystalline β-Ga₂O₃, In₂O₃ and Mg(OH)₂ were compared with our nearest ones. On the scale that we had fixed beforehand, from the highest peaks of ZnO and MgO, r²SCAN's with a whole hole were 1.0 eV off on average, or 30% of the peaks' spacing, which misses our bar of 15%. That matched different peaks of MgO, so after seeing the spectra we set the scale here on ZnO alone. On it the miss is 0.5 eV (15%) with a whole hole in either functional, which is no fresh test. Half a hole does as well on the oxides, but gives no separate first peak in the hydroxide. The heights weren't checked, and we found no measured spectrum of a film like these or of a defect.", "series": "O K edges: oxygen vacancies in amorphous InGaZnO₄", "cell": {"name": "cell 6, site 119", "atoms_with_no_defect": "In24 Ga24 Zn24 O96", "side_Å": 12.75, "film's_density_g/cm³": 5.84}, "charge": "0", "metals_about_the_vacant_site_in_the_perfect_film": "In3Zn", "atoms_within_4_Å_of_the_defect_or_described_below,_by_their_numbers_in_this_cell,_xyz_in_Å": "the vacant site: 0.00 0.00 0.00; Zn 52: 0.07 -0.22 1.55; In 14: -1.55 1.22 -0.08; In 3: -0.30 -1.56 -1.63; In 1: 1.74 1.74 -0.18; O 166: -1.46 0.16 -2.17; O 147: -0.03 2.41 -1.08; O 142: 1.80 0.92 1.71; O 74: 0.80 -2.04 1.97; O 127: 2.15 0.63 -1.95; O 102: -1.64 -2.50 -0.08; Zn 68: 0.27 1.21 -2.75; O 105: 1.32 -2.63 -1.01; Ga 25: 2.10 -2.39 0.66; O 126: -3.34 0.13 -0.37; O 106: -0.77 0.05 3.32; O 91: -1.67 2.52 1.63; O 87: 3.25 -1.02 0.56; Zn 61: -0.92 -2.98 1.70; O 84: 0.46 -0.69 -3.59; Ga 38: -1.25 1.81 3.28", "about_this_form": ["In r²SCAN this form's highest filled level lies 0.3 to 0.7 eV under the conduction edge. "], "O": "atom 166", "is": "the most changed O within 4 Å", "neighbours_(and_how_many_O_each_metal_has)": "Ga at 1.88 Å (5 O), Zn at 2.10 Å (5 O), In at 2.14 Å (5 O), In at 2.35 Å (5 O)", "from_the_defect_Å": 2.62, "in_the_perfect_film": "Ga at 1.86 Å (5 O), Zn at 2.13 Å (5 O), In at 2.23 Å (6 O), In at 2.34 Å (6 O)", "moved_from_there_Å": 0.18, "initial-state_shift_in_r²SCAN_eV": 0.22, "of_which_the_change_from_the_perfect_film_eV": 0.29, "absorption_in_the_perfect_film": {"cross-section_in_Mb_at_every_0.5_eV_from_528_eV": {"r²SCAN, whole hole": "0.00 0.00 0.00 0.00 0.00 0.01 0.04 0.12 0.24 0.39 0.65 1.00 1.29 1.29 1.00 0.76 0.70 0.70 0.71 0.64 0.59 0.60 0.54 0.48 0.51 0.53 0.44 0.36 0.34 0.36 0.38 0.39 0.43 0.47 0.46 0.42 0.39 0.38 0.37 0.36 0.36", "r²SCAN, half a hole": "0.00 0.00 0.00 0.00 0.01 0.03 0.09 0.17 0.26 0.41 0.61 0.84 1.09 1.25 1.16 1.04 0.95 0.92 0.87 0.81 0.81 0.76 0.63 0.63 0.70 0.66 0.52 0.43 0.43 0.44 0.44 0.47 0.52 0.54 0.52 0.47 0.45 0.45 0.42 0.41 0.41", "LAK, whole hole": "0.00 0.00 0.00 0.00 0.00 0.01 0.04 0.12 0.24 0.39 0.66 1.02 1.27 1.22 0.93 0.73 0.70 0.69 0.68 0.60 0.55 0.57 0.52 0.44 0.48 0.51 0.44 0.36 0.33 0.36 0.38 0.40 0.43 0.46 0.44 0.41 0.38 0.37 0.37 0.36 0.36"}, "peaks_in_eV_(and_Mb)": {"r²SCAN, whole hole": "534.2 (1.33), 540.3 (0.54), 544.7 (0.47)", "r²SCAN, half a hole": "534.5 (1.25), 540.1 (0.70), 544.5 (0.54)", "LAK, whole hole": "534.1 (1.29), 540.4 (0.51), 544.6 (0.46)"}, "edge_eV": {"r²SCAN, whole hole": 532.03, "r²SCAN, half a hole": 531.95, "LAK, whole hole": 532.04}, "mean_energy_eV": {"r²SCAN, whole hole": 538.55, "r²SCAN, half a hole": 538.74, "LAK, whole hole": 538.54}}, "absorption_with_the_defect": {"cross-section_in_Mb_at_every_0.5_eV_from_528_eV": {"r²SCAN, whole hole": "0.00 0.00 0.00 0.00 0.00 0.02 0.12 0.32 0.45 0.44 0.47 0.64 1.04 1.37 1.21 0.83 0.66 0.63 0.65 0.60 0.53 0.50 0.48 0.44 0.46 0.49 0.45 0.41 0.40 0.40 0.40 0.42 0.45 0.46 0.47 0.46 0.42 0.40 0.39 0.39 0.38", "r²SCAN, half a hole": "0.00 0.00 0.00 0.00 0.02 0.08 0.23 0.43 0.50 0.46 0.45 0.56 0.90 1.34 1.35 1.09 0.90 0.87 0.85 0.76 0.69 0.64 0.56 0.55 0.59 0.56 0.52 0.49 0.48 0.47 0.47 0.51 0.53 0.54 0.54 0.51 0.48 0.47 0.45 0.43 0.42", "LAK, whole hole": "0.00 0.00 0.00 0.00 0.00 0.03 0.14 0.33 0.43 0.43 0.47 0.67 1.05 1.31 1.11 0.78 0.64 0.63 0.63 0.56 0.49 0.47 0.45 0.40 0.43 0.48 0.44 0.40 0.39 0.39 0.40 0.42 0.45 0.47 0.47 0.44 0.41 0.39 0.38 0.38 0.37"}, "peaks_in_eV_(and_Mb)": {"r²SCAN, whole hole": "534.6 (1.38), 540.4 (0.49), 545.1 (0.47)", "r²SCAN, half a hole": "531.9 (0.50), 534.7 (1.41), 540.0 (0.59), 544.8 (0.54)", "LAK, whole hole": "534.5 (1.31), 540.5 (0.48), 544.8 (0.47)"}, "edge_eV": {"r²SCAN, whole hole": 531.33, "r²SCAN, half a hole": 531.05, "LAK, whole hole": 531.29}, "mean_energy_eV": {"r²SCAN, whole hole": 538.61, "r²SCAN, half a hole": 538.67, "LAK, whole hole": 538.59}}, "change_from_the_perfect_film_eV": {"edge": {"r²SCAN, whole hole": -0.7, "r²SCAN, half a hole": -0.9, "LAK, whole hole": -0.74}, "mean energy": {"r²SCAN, whole hole": 0.06, "r²SCAN, half a hole": -0.06, "LAK, whole hole": 0.05}}, "run_times": ["r²SCAN ground state, with core levels and field gradients, in VASP, 2 runs (167 to 168 atoms): 497 to 710 s each on 16 vCPUs (Intel Xeon).", "r²SCAN single point with a core hole, and its absorption at that density, in VASP, 2 runs (167 to 168 atoms): 1,961 to 2,415 s each on 16 vCPUs (AMD EPYC, Intel Xeon).", "r²SCAN single point with half a core hole, and its absorption at that density, in VASP, 2 runs (167 to 168 atoms): 1,484 to 3,252 s each on 16 vCPUs (AMD EPYC, Intel Xeon).", "LAK single point with a core hole, and its absorption at that density, in VASP, 2 runs (167 to 168 atoms): 2,384 to 2,461 s each on 16 vCPUs (AMD EPYC).", "LAK ground state, with core levels and field gradients, in VASP, 2 runs (167 to 168 atoms): 745 to 847 s each on 16 vCPUs (AMD EPYC)."]}